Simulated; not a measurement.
{"formula": "Cr3Pd12In", "space_group": "P4/mmm", "property": "Bader charges", "method": {"name": "r²SCAN, with Bader's analysis of the density", "program": "our DFT code", "known_error": "In our tests on over 100 crystals, our DFT code's and VASP's mean charges of an element differed by 0.01 e in the median, and by about 0.3 e at most, in perchlorates, where our DFT code's match a calculation with all the electrons."}, "notes": ["A Bader charge is not an oxidation state: in a salt it's usually smaller, and in an alloy it also counts how the atoms share the space.", "Our own script averages the atoms' charges, and gives any maximum of the density on a bond between two like atoms of a non-metal or metalloid to those atoms.", "Electrons between the atoms, as in an electride, count as an atom's unless the density has a maximum there.", "The remaining notes are on the crystal's structure and ground state.", "r²SCAN puts the magnetic metals Cr, Fe and Co too low in energy beside many of their compounds, so one that has been made can seem unstable, most of all where that element is among its competing phases.", "r²SCAN can give a metal moments that are too large, or that the real one lacks, and can choose the wrong order."], "values": {"mean_charges_e": {"Cr": 1.03, "Pd": -0.33, "In": 0.84}, "mean_basin_volumes_Å3": {"Cr": 10.7, "Pd": 16.2, "In": 14.4}}, "structure": {"cell": {"a": 3.923, "c": 15.642}, "sites": [["Cr", "1a", 0, 0, 0], ["Cr", "2g", 0, 0, 0.2457], ["Pd", "1c", 0.5, 0.5, 0], ["Pd", "1d", 0.5, 0.5, 0.5], ["Pd", "2h", 0.5, 0.5, 0.2454], ["Pd", "4i", 0, 0.5, 0.1229], ["Pd", "4i", 0, 0.5, 0.3687], ["In", "1b", 0, 0, 0.5]], "relaxed_in": "r²SCAN", "starting_structure": "a calculated one from the Alexandria database"}, "ground_state": {"method": "r²SCAN", "program": "our DFT code", "energy_above_hull_meV_per_atom": 9, "magnetic_order": "antiferromagnetic"}, "run_times": {"this_property": ["Our DFT code, r²SCAN single point with Bader charges (32 atoms, 384 k-points, spin-polarised): 4.3 min on 16 vCPUs (Intel Xeon)."]}}